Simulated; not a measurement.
{"formula": "AgMg2InTe4", "space_group": "I-42m", "property": "point defect", "of": {"defect": "Al on Mg's site"}, "method": {"name": "r²SCAN+rVV10 supercell at one k-point, searched from several starting structures in PBEsol, corrected for its size, and set against HSE06's band edges", "program": "VASP 6.6.1, with our DFT code for the band edges and the permittivity, and pydefect 0.10.1 for the correction", "known_error": "Twenty donors' levels were 0.15 eV from measured ones on average, but the seven deeper than 0.1 eV were 0.4 off and the worst 1.4; formation energies were 0.5 eV off for Schottky and Frenkel pairs, nearly all in halides, and a like calculation of neutral oxygen vacancies was 0.8 eV off."}, "notes": ["Charges from +1 to −3 were calculated, in a supercell of 48 atoms whose images lie 12.1 Å apart. There, at one mean-value k-point, away from Γ, VASP relaxed 18 defect structures with PBEsol, and then, with r²SCAN+rVV10, the best at each charge that the defect held. A relaxation stops, often at its first step in the second functional, once it is predicted to gain under 4 meV more in the first or 8 meV in the second, and that gain is counted. One that runs out of steps may have up to 50 meV left. The size correction (after Kumagai and Oba) uses a static permittivity of 8.8 to 9.1 by axis.", "Only the nearest neighbours are listed, so longer bonds may be left out.", "The remaining notes are on the crystal's structure and ground state.", "r²SCAN+rVV10 puts Cu's and Ag's filled d levels too high, so such a compound's gap is typically 0.6 to 1.1 eV too narrow, and can close.", "With spin–orbit coupling a gap in r²SCAN+rVV10 is usually too narrow, so it needn't be nearer the real one than the gap without."], "caution": "Some of these results are doubtful; see the notes after them.", "structure": {"cell": {"a": 6.484, "c": 12.718}, "sites": [["Ag", "2a", 0, 0, 0], ["Mg", "4d", 0, 0.5, 0.25], ["In", "2b", 0, 0, 0.5], ["Te", "8i", 0.2496, 0.2496, 0.1259]], "relaxed_in": "r²SCAN+rVV10", "starting_structure": "a calculated one from the Alexandria database"}, "values": {"host_band_gap_eV": 2.06, "stable_charges": [1, 0], "further_charges_may_be_stable": true, "transition_levels": [{"charges": "+1/0", "above_valence_band_eV": null, "below_conduction_band_eV": null}], "formation_energy_with_fermi_level_at_valence_band_top_eV": {"+1": -0.81, "0": null, "-1": 3.23}, "formation_energy_with_fermi_level_in_mid_gap_eV": 0.22, "growth_for_these_energies": {"favours_the_defect": "most", "chemical_potentials_from_elements_at_0_K_eV": {"Al": -0.76, "Mg": -1.64}, "in_equilibrium_with": ["the phases into which the crystal would decompose, in its place", "elemental Ag", "solid MgTe from the Materials Project", "solid AgInTe₂ from the Materials Project", "solid AgAlTe₂ from the Materials Project", "solid MgIn₂Te₄ from the Materials Project"]}, "unpaired_electrons": {"+1": 0, "0": 1}}, "ground_state": {"method": "r²SCAN+rVV10", "program": "our DFT code", "energy_above_hull_meV_per_atom": 9, "magnetic_order": "none"}, "notes_on_the_results": {"notes": ["Aligned by the mean electrostatic potential, HSE06's valence-band top lies 0.29 eV below r²SCAN+rVV10's, and its conduction-band bottom 0.13 eV above r²SCAN+rVV10's, whose gap is 1.64 eV with the supercell's settings. These values leave out spin–orbit coupling, which narrows the ground state's gap by 0.22 eV. Unless it is said below, a deep level stays put while those edges move, so its depth changes by that edge's shift.", "It isn't known whether the defect can turn negative.", "At a charge of +1, it has 4 Te at 2.65 Å, where Mg had 4 Te at 2.78 Å. At a charge of 0 the defect has the localised electron. 35% of its orbital is on one In, with 46% in all on four Te nearby. The In's 4 bonds to Te, of 2.79 to 2.87 Å, lengthen by between 0.13 and 0.16 Å.", "At a charge of −1 it or the atoms near it can rearrange, but the best such structure that was found misses being stable by 0.17 eV where it comes nearest: it has 4 Te at 2.56 to 2.69 Å, where Mg had 4 Te at 2.78 Å, and one In atom has moved 1.9 Å off its site.", "These energies put the crystal 9 meV per atom above its competing phases of other formulas, which is within the functional's error, so it is taken as level with them, which narrows the chemical potentials' range or fixes them.", "The following capture's numbers are only for information, and aren't settled, since the energy of one of its two charges isn't. At a charge of 0 the defect can capture a hole from the valence-band top, which frees 1.81 eV. The atoms then move, by 6.2 amu^½ Å in mass-weighted distance, and give 0.44 eV to phonons, so the emission peaks at 1.38 eV. Of that relaxation, 0.06 eV is the correction for the cell's size, mostly for the ions' polarisation beyond it. The motion and its forces are only those within the cell. By the forces that set off that motion, the phonons' mean energy is 17 meV, and so the Huang–Rhys factor is 26. That makes the band 0.20 eV wide at half its height in the cold, and 0.36 eV at 300 K. The two states' parabolas cross 1.1 eV up, which is the classical barrier to capture without light. Any error in HSE06's gap passes into these energies.", "At a charge of 0 the electron is loosely trapped. In our tests such ones came out up to 1.1 eV deeper than in HSE06, so that charge's energy and levels aren't settled.", "These numbers aren't settled, and are only for information. With the Fermi level at the valence-band top, the formation energy came out at 1.00 eV at a charge of 0. A localised carrier's energy is from an orbital of the distorted cell without it, and moves with its band edge from r²SCAN to HSE06. Counted from the valence-band top, the runs put the level (+1/0) at 1.81 eV.", "With the Fermi level at the valence-band top, the formation energy is 8.53 eV at a charge of −3. By these runs that charge is never stable, and in a larger cell the defect may not keep it.", "With the Fermi level less than 0.81 eV above the valence-band top its energy is below zero, so it would form until it had pushed the Fermi level back."]}, "run_times": {"this_property": ["Our DFT code, r²SCAN single point, 2 runs (8 atoms): 8 s (32 k-points) and 9 s (147 k-points) on 4 vCPUs.", "Our DFT code, r²SCAN single point with band energies, 3 runs (8 atoms): from 5 s (32 k-points, bands at 3 k-points) to 9 s (32 k-points, bands at 39 k-points) on 4 vCPUs, summing to 22 s.", "Our DFT code, HSE06 single point with band energies (8 atoms, 32 k-points, bands at 1 k-point): 38 s on 16 vCPUs (AMD EPYC).", "Our DFT code, r²SCAN DFPT Γ-point phonons, permittivity and Born charges with their ground state (8 atoms, 75 k-points, 7×7×7 k-mesh for the density and further k-points of its own for the field's response): 67 s on 16 vCPUs (AMD EPYC).", "pydefect, finite-size charge corrections, 25 runs: 2 to 4 s each on 4 vCPUs, summing to 56 s.", "Its runs, timed or not, include those on the perfect crystal, and any on an element, but not those behind its hull of competing phases."]}}